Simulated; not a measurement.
{"material": "amorphous Al₀.₆Nb₀.₄O₁.₉ on GaN", "family": "amorphous insulators on GaN and silicon carbide", "design": {"channel": "GaN", "host": "Al", "guest": "Nb", "share": 0.4, "nitrogen": 0}, "what": "one periodic stack of amorphous Al₀.₆Nb₀.₄O₁.₉ and GaN(0001), with two interfaces", "formula": "Al24Ga120Nb16H18N120O85", "method": "Quenched from the melt with the learned potential PET-MAD, and partly relaxed in r²SCAN with the channel's inner planes held. The barriers use this stack's line-up, HSE06 edges for the channel, and dielectric-dependent PBE0 edges for the vibrating glass. The channel is two mirrored halves, whose backs are capped with hydrogen and face each other across a gap.", "check_against_measurements": {"summary": "Barriers for holes were compared with 18 photoemission values from three groups, mostly of simple oxides on GaN. A change of insulator within one group's values was 0.63 eV off, against 1.03 eV for predicting no change, but among the metal oxides alone it was hardly better than predicting no change. Barriers for electrons failed the same check (1.6 eV off, no better than no change), and oxynitrides, the interface's own dipole and the other properties are unchecked.", "properties": {"barrier for holes": {"bar": "missed, with an error in a change of 0.63 eV, where 0.5 was allowed and predicting no change gives 1.03", "least_change_taken_as_resolved": "0.65 eV"}}, "failed": {"barrier for electrons": "an error in a change of 1.63 eV, against a bar of 0.50 and 1.60 for predicting no change"}}, "known_limit": "Against 12 measured cases on GaN and SiC, ten of this method's conduction edges were within about 0.8 eV, as often high as low. MgO's was about 3 eV too low, and that of an oxide of Al and Ti 1.5 eV too high. So a change in the barrier for electrons between insulators was no better than predicting none.", "caveats": ["By our own rule, a cell is partly crystallised if its cations' strongest Bragg peak is over half a perfect crystal's. Glassy ones have 0.15 to 0.4 of it, and some lie between.", "The hybrid's gaps of these glasses can miss those of real films by about 2 eV either way. Silica's is 9.9 eV against a measured 8.9 (Afanas'ev and Stesmans, 2000), and MgO's barriers on GaN are 2.3 eV for holes and 0.1 for electrons, against a measured 1.2 and 2.8 (Supardan and colleagues, 2019)."], "against_photoemission": "This very pair wasn't compared. In the check's Al₂O₃ on GaN, the insulator's conduction edge over the channel's valence edge is 0.13 eV above the median of 3 series of measurements (whose values span 0.8 eV), and the barrier for holes is within 0.1 eV of the median of 2 series of measurements (whose values span 0.8 eV). In the check's Al₀.₆₄Ti₀.₃₆O₁.₆₈ on GaN, the insulator's conduction edge over the channel's valence edge is 1.55 eV above one group's measured value, and the barrier for holes is 0.66 eV above one group's measured value. This design may miss by another amount.", "quench_ps": 13.8, "partly_crystallised": false, "strongest_bragg_peak_of_the_cations": 0.26, "barriers_ev": {"electrons": 2.066, "holes": 1.065}, "r2scan_gap_at_one_k_point_ev": 1.936, "largest_force_left_ev_angstrom": 0.095, "structure_from_learned_potential": {"lattice_angstrom": [[9.567, 5.524, 0.0], [-9.567, 5.524, 0.0], [0.0, 0.0, 48.283]], "sites_fractional": [["Ga", 0.0008, 0.5021, 0.5811], ["Ga", 0.1659, 0.8317, 0.5812], ["Ga", 0.9989, 0.9986, 0.581], ["Ga", 0.1635, 0.3281, 0.5808], ["Ga", 0.3309, 0.6647, 0.5788], ["Ga", 0.3254, 0.1584, 0.5813], ["Ga", 0.5, 0.496, 0.5807], ["Ga", 0.6637, 0.8319, 0.5788], ["Ga", 0.4946, 0.002, 0.5808], ["Ga", 0.6639, 0.3297, 0.5831], ["Ga", 0.8315, 0.6661, 0.581], ["Ga", 0.8261, 0.1633, 0.5807], ["N", 0.1665, 0.6662, 0.5667], ["N", 0.3279, 0.9962, 0.5665], ["N", 0.1624, 0.163, 0.5668], ["N", 0.3324, 0.4966, 0.5682], ["N", 0.4975, 0.8345, 0.5678], ["N", 0.4956, 0.3277, 0.5691], ["N", 0.6644, 0.6634, 0.5667], ["N", 0.8319, 0.9993, 0.5677], ["N", 0.6625, 0.1674, 0.5671], ["N", 0.8309, 0.4982, 0.5689], ["N", 0.9983, 0.8308, 0.5683], ["N", 0.9967, 0.3318, 0.569], ["Ga", 0.1665, 0.6671, 0.5268], ["Ga", 0.3326, 0.9995, 0.527], ["Ga", 0.1664, 0.1659, 0.5271], ["Ga", 0.3334, 0.4991, 0.5273], ["Ga", 0.4998, 0.8343, 0.5271], ["Ga", 0.4995, 0.332, 0.528], ["Ga", 0.6666, 0.6659, 0.5268], ["Ga", 0.8338, 0.0005, 0.5272], ["Ga", 0.6659, 0.1672, 0.5273], ["Ga", 0.8327, 0.4994, 0.5279], ["Ga", 0.0002, 0.8331, 0.5275], ["Ga", 0.9996, 0.3332, 0.5278], ["N", 0.0, 0.5, 0.5141], ["N", 0.1667, 0.8333, 0.5141], ["N", 0.0, 0.0, 0.5141], ["N", 0.1667, 0.3333, 0.5141], ["N", 0.3333, 0.6667, 0.5141], ["N", 0.3333, 0.1667, 0.5141], ["N", 0.5, 0.5, 0.5141], ["N", 0.6667, 0.8333, 0.5141], ["N", 0.5, 0.0, 0.5141], ["N", 0.6667, 0.3333, 0.5141], ["N", 0.8333, 0.6667, 0.5141], ["N", 0.8333, 0.1667, 0.5141], ["Ga", 0.0, 0.5, 0.4735], ["Ga", 0.1667, 0.8333, 0.4735], ["Ga", 0.0, 0.0, 0.4735], ["Ga", 0.1667, 0.3333, 0.4735], ["Ga", 0.3333, 0.6667, 0.4735], ["Ga", 0.3333, 0.1667, 0.4735], ["Ga", 0.5, 0.5, 0.4735], ["Ga", 0.6667, 0.8333, 0.4735], ["Ga", 0.5, 0.0, 0.4735], ["Ga", 0.6667, 0.3333, 0.4735], ["Ga", 0.8333, 0.6667, 0.4735], ["Ga", 0.8333, 0.1667, 0.4735], ["N", 0.1667, 0.6667, 0.4603], ["N", 0.3333, 1.0, 0.4603], ["N", 0.1667, 0.1667, 0.4603], ["N", 0.3333, 0.5, 0.4603], ["N", 0.5, 0.8333, 0.4603], ["N", 0.5, 0.3333, 0.4603], ["N", 0.6667, 0.6667, 0.4603], ["N", 0.8333, 1.0, 0.4603], ["N", 0.6667, 0.1667, 0.4603], ["N", 0.8333, 0.5, 0.4603], ["N", 0.0, 0.8333, 0.4603], ["N", 1.0, 0.3333, 0.4603], ["Ga", 0.1667, 0.6667, 0.4197], ["Ga", 0.3333, 1.0, 0.4197], ["Ga", 0.1667, 0.1667, 0.4197], ["Ga", 0.3333, 0.5, 0.4197], ["Ga", 0.5, 0.8333, 0.4197], ["Ga", 0.5, 0.3333, 0.4197], ["Ga", 0.6667, 0.6667, 0.4197], ["Ga", 0.8333, 1.0, 0.4197], ["Ga", 0.6667, 0.1667, 0.4197], ["Ga", 0.8333, 0.5, 0.4197], ["Ga", 0.0, 0.8333, 0.4197], ["Ga", 1.0, 0.3333, 0.4197], ["N", 0.0, 0.5, 0.4065], ["N", 0.1667, 0.8333, 0.4065], ["N", 0.0, 0.0, 0.4065], ["N", 0.1667, 0.3333, 0.4065], ["N", 0.3333, 0.6667, 0.4065], ["N", 0.3333, 0.1667, 0.4065], ["N", 0.5, 0.5, 0.4065], ["N", 0.6667, 0.8333, 0.4065], ["N", 0.5, 0.0, 0.4065], ["N", 0.6667, 0.3333, 0.4065], ["N", 0.8333, 0.6667, 0.4065], ["N", 0.8333, 0.1667, 0.4065], ["Ga", 0.0, 0.5, 0.3659], ["Ga", 0.1667, 0.8333, 0.3659], ["Ga", 0.0, 0.0, 0.3659], ["Ga", 0.1667, 0.3333, 0.3659], ["Ga", 0.3333, 0.6667, 0.3659], ["Ga", 0.3333, 0.1667, 0.3659], ["Ga", 0.5, 0.5, 0.3659], ["Ga", 0.6667, 0.8333, 0.3659], ["Ga", 0.5, 0.0, 0.3659], ["Ga", 0.6667, 0.3333, 0.3659], ["Ga", 0.8333, 0.6667, 0.3659], ["Ga", 0.8333, 0.1667, 0.3659], ["N", 0.1667, 0.6667, 0.3527], ["N", 0.3333, 1.0, 0.3527], ["N", 0.1667, 0.1667, 0.3527], ["N", 0.3333, 0.5, 0.3527], ["N", 0.5, 0.8333, 0.3527], ["N", 0.5, 0.3333, 0.3527], ["N", 0.6667, 0.6667, 0.3527], ["N", 0.8333, 1.0, 0.3527], ["N", 0.6667, 0.1667, 0.3527], ["N", 0.8333, 0.5, 0.3527], ["N", 0.0, 0.8333, 0.3527], ["N", 1.0, 0.3333, 0.3527], ["H", 0.3333, 1.0, 0.3316], ["H", 0.1667, 0.1667, 0.3316], ["H", 0.3333, 0.5, 0.3316], ["H", 0.5, 0.8333, 0.3316], ["H", 0.6667, 0.6667, 0.3316], ["H", 0.6667, 0.1667, 0.3316], ["H", 0.8333, 0.5, 0.3316], ["H", 0.0, 0.8333, 0.3316], ["H", 1.0, 0.3333, 0.3316], ["Ga", 0.0026, 0.5034, 0.002], ["Ga", 0.1683, 0.8378, 0.0007], ["Ga", 0.0047, 0.006, 0.0014], ["Ga", 0.1721, 0.3338, 0.9999], ["Ga", 0.3314, 0.671, 0.0003], ["Ga", 0.3436, 0.1704, 0.9993], ["Ga", 0.5011, 0.5047, 0.9992], ["Ga", 0.6702, 0.8307, 0.0004], ["Ga", 0.5058, 0.9999, 0.9997], ["Ga", 0.6743, 0.3388, 0.0005], ["Ga", 0.8355, 0.6688, 0.0011], ["Ga", 0.8326, 0.1649, 0.0005], ["N", 0.1672, 0.6716, 0.0143], ["N", 0.3395, 0.0013, 0.013], ["N", 0.176, 0.1704, 0.0137], ["N", 0.3342, 0.5041, 0.0126], ["N", 0.5028, 0.8317, 0.0135], ["N", 0.5061, 0.3407, 0.0129], ["N", 0.667, 0.665, 0.0138], ["N", 0.8353, 0.9999, 0.014], ["N", 0.6684, 0.1685, 0.0132], ["N", 0.8374, 0.5038, 0.0147], ["N", 0.0011, 0.837, 0.0135], ["N", 0.0025, 0.333, 0.0124], ["Ga", 0.167, 0.6677, 0.0543], ["Ga", 0.3345, 0.0005, 0.0535], ["Ga", 0.1686, 0.1674, 0.0538], ["Ga", 0.3339, 0.5008, 0.0534], ["Ga", 0.5004, 0.833, 0.0537], ["Ga", 0.5008, 0.3346, 0.0534], ["Ga", 0.6663, 0.6662, 0.0539], ["Ga", 0.8333, 0.9995, 0.0541], ["Ga", 0.6666, 0.1667, 0.0537], ["Ga", 0.8335, 0.5004, 0.0544], ["Ga", 0.0001, 0.8336, 0.054], ["Ga", 0.0004, 0.3329, 0.0535], ["N", 0.0, 0.5, 0.067], ["N", 0.1667, 0.8333, 0.067], ["N", 0.0, 0.0, 0.067], ["N", 0.1667, 0.3333, 0.067], ["N", 0.3333, 0.6667, 0.067], ["N", 0.3333, 0.1667, 0.067], ["N", 0.5, 0.5, 0.067], ["N", 0.6667, 0.8333, 0.067], ["N", 0.5, 0.0, 0.067], ["N", 0.6667, 0.3333, 0.067], ["N", 0.8333, 0.6667, 0.067], ["N", 0.8333, 0.1667, 0.067], ["Ga", 0.0, 0.5, 0.1076], ["Ga", 0.1667, 0.8333, 0.1076], ["Ga", 0.0, 0.0, 0.1076], ["Ga", 0.1667, 0.3333, 0.1076], ["Ga", 0.3333, 0.6667, 0.1076], ["Ga", 0.3333, 0.1667, 0.1076], ["Ga", 0.5, 0.5, 0.1076], ["Ga", 0.6667, 0.8333, 0.1076], ["Ga", 0.5, 0.0, 0.1076], ["Ga", 0.6667, 0.3333, 0.1076], ["Ga", 0.8333, 0.6667, 0.1076], ["Ga", 0.8333, 0.1667, 0.1076], ["N", 0.1667, 0.6667, 0.1208], ["N", 0.3333, 1.0, 0.1208], ["N", 0.1667, 0.1667, 0.1208], ["N", 0.3333, 0.5, 0.1208], ["N", 0.5, 0.8333, 0.1208], ["N", 0.5, 0.3333, 0.1208], ["N", 0.6667, 0.6667, 0.1208], ["N", 0.8333, 1.0, 0.1208], ["N", 0.6667, 0.1667, 0.1208], ["N", 0.8333, 0.5, 0.1208], ["N", 0.0, 0.8333, 0.1208], ["N", 1.0, 0.3333, 0.1208], ["Ga", 0.1667, 0.6667, 0.1614], ["Ga", 0.3333, 1.0, 0.1614], ["Ga", 0.1667, 0.1667, 0.1614], ["Ga", 0.3333, 0.5, 0.1614], ["Ga", 0.5, 0.8333, 0.1614], ["Ga", 0.5, 0.3333, 0.1614], ["Ga", 0.6667, 0.6667, 0.1614], ["Ga", 0.8333, 1.0, 0.1614], ["Ga", 0.6667, 0.1667, 0.1614], ["Ga", 0.8333, 0.5, 0.1614], ["Ga", 0.0, 0.8333, 0.1614], ["Ga", 1.0, 0.3333, 0.1614], ["N", 0.0, 0.5, 0.1746], ["N", 0.1667, 0.8333, 0.1746], ["N", 0.0, 0.0, 0.1746], ["N", 0.1667, 0.3333, 0.1746], ["N", 0.3333, 0.6667, 0.1746], ["N", 0.3333, 0.1667, 0.1746], ["N", 0.5, 0.5, 0.1746], ["N", 0.6667, 0.8333, 0.1746], ["N", 0.5, 0.0, 0.1746], ["N", 0.6667, 0.3333, 0.1746], ["N", 0.8333, 0.6667, 0.1746], ["N", 0.8333, 0.1667, 0.1746], ["Ga", 0.0, 0.5, 0.2152], ["Ga", 0.1667, 0.8333, 0.2152], ["Ga", 0.0, 0.0, 0.2152], ["Ga", 0.1667, 0.3333, 0.2152], ["Ga", 0.3333, 0.6667, 0.2152], ["Ga", 0.3333, 0.1667, 0.2152], ["Ga", 0.5, 0.5, 0.2152], ["Ga", 0.6667, 0.8333, 0.2152], ["Ga", 0.5, 0.0, 0.2152], ["Ga", 0.6667, 0.3333, 0.2152], ["Ga", 0.8333, 0.6667, 0.2152], ["Ga", 0.8333, 0.1667, 0.2152], ["N", 0.1667, 0.6667, 0.2284], ["N", 0.3333, 1.0, 0.2284], ["N", 0.1667, 0.1667, 0.2284], ["N", 0.3333, 0.5, 0.2284], ["N", 0.5, 0.8333, 0.2284], ["N", 0.5, 0.3333, 0.2284], ["N", 0.6667, 0.6667, 0.2284], ["N", 0.8333, 1.0, 0.2284], ["N", 0.6667, 0.1667, 0.2284], ["N", 0.8333, 0.5, 0.2284], ["N", 0.0, 0.8333, 0.2284], ["N", 1.0, 0.3333, 0.2284], ["H", 0.3333, 1.0, 0.2495], ["H", 0.1667, 0.1667, 0.2495], ["H", 0.3333, 0.5, 0.2495], ["H", 0.5, 0.8333, 0.2495], ["H", 0.6667, 0.6667, 0.2495], ["H", 0.6667, 0.1667, 0.2495], ["H", 0.8333, 0.5, 0.2495], ["H", 0.0, 0.8333, 0.2495], ["H", 1.0, 0.3333, 0.2495], ["O", 0.0378, 0.0524, 0.9637], ["Nb", 0.3599, 0.6417, 0.8323], ["Nb", 0.6516, 0.1389, 0.6445], ["O", 0.3286, 0.286, 0.8136], ["Al", 0.8415, 0.5253, 0.9441], ["O", 0.4957, 0.5254, 0.9593], ["O", 0.9141, 0.8502, 0.7297], ["O", 0.8119, 0.9065, 0.8213], ["O", 0.7812, 0.8437, 0.6663], ["O", 0.0467, 0.5479, 0.6178], ["O", 0.3392, 0.339, 0.866], ["O", 0.9775, 0.5721, 0.9164], ["O", 0.8244, 0.127, 0.9629], ["Al", 0.2932, 0.9044, 0.8894], ["Al", 0.1785, 0.3498, 0.7264], ["O", 0.223, 0.4457, 0.8335], ["Al", 0.8206, 0.8336, 0.6322], ["O", 0.6709, 0.7283, 0.9097], ["Nb", 0.1282, 0.5694, 0.9322], ["Nb", 0.7215, 0.4587, 0.7048], ["O", 0.9736, 0.1755, 0.8556], ["Nb", 0.9951, 0.1869, 0.9371], ["O", 0.6836, 0.5024, 0.9257], ["O", 0.1841, 0.3362, 0.9614], ["O", 0.7612, 0.0194, 0.7078], ["O", 0.6984, 0.0973, 0.8361], ["O", 0.1623, 0.877, 0.9632], ["Al", 0.6877, 0.9648, 0.9445], ["O", 0.5501, 0.2794, 0.8463], ["O", 0.1181, 0.5636, 0.6717], ["Al", 0.4724, 0.3826, 0.8388], ["Al", 0.5693, 0.7899, 0.8906], ["Al", 0.2745, 0.2004, 0.8921], ["O", 0.3852, 0.3324, 0.9185], ["O", 0.5255, 0.5176, 0.6203], ["O", 0.4277, 0.7016, 0.868], ["O", 0.4762, 0.0306, 0.6175], ["O", 0.3699, 0.1684, 0.7653], ["O", 0.3022, 0.8445, 0.6621], ["Al", 0.8876, 0.1611, 0.6887], ["Nb", 0.7586, 0.7548, 0.7464], ["Al", 0.316, 0.9937, 0.6386], ["O", 0.5421, 0.2968, 0.7057], ["O", 0.5431, 0.8676, 0.92], ["O", 0.173, 0.0969, 0.862], ["Al", 0.2298, 0.8602, 0.8141], ["Nb", 0.1553, 0.2493, 0.8419], ["Al", 0.637, 0.9668, 0.736], ["O", 0.2067, 0.0361, 0.6665], ["O", 0.3892, 0.184, 0.9625], ["O", 0.5294, 0.9716, 0.9626], ["O", 0.187, 0.8277, 0.6193], ["O", 0.3425, 0.6548, 0.6186], ["O", 0.6823, 0.8168, 0.9623], ["O", 0.3978, 0.0124, 0.8192], ["O", 0.0701, 0.009, 0.7707], ["Nb", 0.6249, 0.8191, 0.6863], ["Nb", 0.5385, 0.3087, 0.936], ["O", 0.6679, 0.3485, 0.6219], ["O", 0.6937, 0.8797, 0.7572], ["Al", 0.0592, 0.4765, 0.7043], ["O", 0.1583, 0.2896, 0.6179], ["O", 0.5148, 0.7254, 0.8095], ["O", 0.8189, 0.6571, 0.9631], ["O", 0.9631, 0.8595, 0.9216], ["Nb", 0.1938, 0.6678, 0.6407], ["O", 0.0086, 0.3498, 0.9258], ["Al", 0.4984, 0.6582, 0.6308], ["Nb", 0.214, 0.1848, 0.7804], ["Nb", 0.3486, 0.1915, 0.6901], ["Al", 0.9548, 0.9176, 0.7996], ["O", 0.8011, 0.7434, 0.7868], ["O", 0.7197, 0.9138, 0.8737], ["O", 0.7069, 0.5231, 0.6699], ["O", 0.2657, 0.0362, 0.9074], ["O", 0.5872, 0.9669, 0.6625], ["O", 0.5849, 0.5579, 0.8315], ["Nb", 0.38, 0.0144, 0.753], ["Nb", 0.1462, 0.1568, 0.6433], ["O", 0.1893, 0.8484, 0.8606], ["O", 0.1868, 0.3115, 0.7618], ["O", 0.7902, 0.2311, 0.6713], ["O", 0.8401, 0.0191, 0.9202], ["O", 0.8111, 0.6714, 0.6202], ["O", 0.7702, 0.1402, 0.6172], ["Al", 0.0766, 0.912, 0.8547], ["O", 0.7145, 0.5576, 0.7342], ["O", 0.2113, 0.519, 0.7224], ["O", 0.2531, 0.7153, 0.8211], ["O", 0.9984, 0.5293, 0.9644], ["O", 0.2961, 0.6882, 0.963], ["O", 0.9762, 0.9791, 0.6196], ["O", 0.62, 0.712, 0.715], ["O", 0.2566, 0.2466, 0.7146], ["Al", 0.4314, 0.9517, 0.6867], ["O", 0.4823, 0.6768, 0.6655], ["O", 0.0057, 0.1405, 0.6661], ["O", 0.2704, 0.5295, 0.92], ["O", 0.2583, 0.874, 0.7757], ["O", 0.5633, 0.2042, 0.9134], ["O", 0.2752, 0.1099, 0.6176], ["Al", 0.402, 0.834, 0.9414], ["O", 0.2621, 0.7838, 0.9173], ["Nb", 0.538, 0.1048, 0.8446], ["Al", 0.8057, 0.0262, 0.8457], ["Al", 0.6747, 0.7207, 0.8143], ["O", 0.4979, 0.8776, 0.7109], ["O", 0.1225, 0.1581, 0.9152], ["Al", 0.6753, 0.5038, 0.6343], ["O", 0.9188, 0.8533, 0.869], ["O", 0.8951, 0.4701, 0.7093], ["O", 0.466, 0.1112, 0.6654], ["O", 0.3455, 0.0093, 0.7137], ["O", 0.5628, 0.0516, 0.7549], ["O", 0.0762, 0.8812, 0.818], ["O", 0.7058, 0.361, 0.9629], ["Al", 0.3329, 0.4347, 0.9388], ["Al", 0.8349, 0.8741, 0.8966], ["O", 0.326, 0.2948, 0.6622], ["Nb", 0.1237, 0.9787, 0.9376], ["Al", 0.6727, 0.6536, 0.9427], ["O", 0.0687, 0.1281, 0.8113], ["O", 0.656, 0.8046, 0.617], ["O", 0.0112, 0.2935, 0.7095], ["O", 0.463, 0.9948, 0.8757]]}, "structure_after_r2scan": {"lattice_angstrom": [[9.567, 5.524, 0.0], [-9.567, 5.524, 0.0], [0.0, 0.0, 48.283]], "sites_fractional": [["Ga", 0.0004, 0.5017, 0.5813], ["Ga", 0.1657, 0.8311, 0.5813], ["Ga", 0.9988, 0.9982, 0.5812], ["Ga", 0.1631, 0.3273, 0.581], ["Ga", 0.3302, 0.6642, 0.579], ["Ga", 0.3247, 0.1576, 0.5814], ["Ga", 0.4994, 0.4957, 0.5809], ["Ga", 0.6634, 0.8312, 0.579], ["Ga", 0.4944, 0.0018, 0.5809], ["Ga", 0.6633, 0.3296, 0.583], ["Ga", 0.831, 0.6656, 0.5811], ["Ga", 0.825, 0.1625, 0.581], ["N", 0.1663, 0.6659, 0.5667], ["N", 0.3276, 0.9958, 0.5665], ["N", 0.1619, 0.1622, 0.5669], ["N", 0.3318, 0.4961, 0.5683], ["N", 0.4973, 0.834, 0.5679], ["N", 0.4949, 0.3275, 0.569], ["N", 0.664, 0.663, 0.5668], ["N", 0.8314, 0.9987, 0.5679], ["N", 0.6621, 0.1672, 0.5672], ["N", 0.831, 0.4983, 0.5689], ["N", 0.9981, 0.8303, 0.5684], ["N", 0.9961, 0.3311, 0.5691], ["Ga", 0.1665, 0.6672, 0.5269], ["Ga", 0.3325, 0.9995, 0.5271], ["Ga", 0.1663, 0.1658, 0.5272], ["Ga", 0.3333, 0.499, 0.5274], ["Ga", 0.4997, 0.8344, 0.5272], ["Ga", 0.4993, 0.3319, 0.5281], ["Ga", 0.6666, 0.6659, 0.5269], ["Ga", 0.8338, 0.0005, 0.5274], ["Ga", 0.6658, 0.1672, 0.5274], ["Ga", 0.8327, 0.4995, 0.528], ["Ga", 0.0001, 0.8331, 0.5277], ["Ga", 0.9994, 0.3331, 0.528], ["N", 0.0, 0.5, 0.5141], ["N", 0.1667, 0.8333, 0.5141], ["N", 0.0, 0.0, 0.5141], ["N", 0.1667, 0.3333, 0.5141], ["N", 0.3333, 0.6667, 0.5141], ["N", 0.3333, 0.1667, 0.5141], ["N", 0.5, 0.5, 0.5141], ["N", 0.6667, 0.8333, 0.5141], ["N", 0.5, 0.0, 0.5141], ["N", 0.6667, 0.3333, 0.5141], ["N", 0.8333, 0.6667, 0.5141], ["N", 0.8333, 0.1667, 0.5141], ["Ga", 0.0, 0.5, 0.4735], ["Ga", 0.1667, 0.8333, 0.4735], ["Ga", 0.0, 0.0, 0.4735], ["Ga", 0.1667, 0.3333, 0.4735], ["Ga", 0.3333, 0.6667, 0.4735], ["Ga", 0.3333, 0.1667, 0.4735], ["Ga", 0.5, 0.5, 0.4735], ["Ga", 0.6667, 0.8333, 0.4735], ["Ga", 0.5, 0.0, 0.4735], ["Ga", 0.6667, 0.3333, 0.4735], ["Ga", 0.8333, 0.6667, 0.4735], ["Ga", 0.8333, 0.1667, 0.4735], ["N", 0.1667, 0.6667, 0.4603], ["N", 0.3333, 1.0, 0.4603], ["N", 0.1667, 0.1667, 0.4603], ["N", 0.3333, 0.5, 0.4603], ["N", 0.5, 0.8333, 0.4603], ["N", 0.5, 0.3333, 0.4603], ["N", 0.6667, 0.6667, 0.4603], ["N", 0.8333, 1.0, 0.4603], ["N", 0.6667, 0.1667, 0.4603], ["N", 0.8333, 0.5, 0.4603], ["N", 0.0, 0.8333, 0.4603], ["N", 1.0, 0.3333, 0.4603], ["Ga", 0.1667, 0.6667, 0.4197], ["Ga", 0.3333, 1.0, 0.4197], ["Ga", 0.1667, 0.1667, 0.4197], ["Ga", 0.3333, 0.5, 0.4197], ["Ga", 0.5, 0.8333, 0.4197], ["Ga", 0.5, 0.3333, 0.4197], ["Ga", 0.6667, 0.6667, 0.4197], ["Ga", 0.8333, 1.0, 0.4197], ["Ga", 0.6667, 0.1667, 0.4197], ["Ga", 0.8333, 0.5, 0.4197], ["Ga", 0.0, 0.8333, 0.4197], ["Ga", 1.0, 0.3333, 0.4197], ["N", 0.0, 0.5, 0.4065], ["N", 0.1667, 0.8333, 0.4065], ["N", 0.0, 0.0, 0.4065], ["N", 0.1667, 0.3333, 0.4065], ["N", 0.3333, 0.6667, 0.4065], ["N", 0.3333, 0.1667, 0.4065], ["N", 0.5, 0.5, 0.4065], ["N", 0.6667, 0.8333, 0.4065], ["N", 0.5, 0.0, 0.4065], ["N", 0.6667, 0.3333, 0.4065], ["N", 0.8333, 0.6667, 0.4065], ["N", 0.8333, 0.1667, 0.4065], ["Ga", 0.0, 0.5, 0.3659], ["Ga", 0.1667, 0.8333, 0.3659], ["Ga", 0.0, 0.0, 0.3659], ["Ga", 0.1667, 0.3333, 0.3659], ["Ga", 0.3333, 0.6667, 0.3659], ["Ga", 0.3333, 0.1667, 0.3659], ["Ga", 0.5, 0.5, 0.3659], ["Ga", 0.6667, 0.8333, 0.3659], ["Ga", 0.5, 0.0, 0.3659], ["Ga", 0.6667, 0.3333, 0.3659], ["Ga", 0.8333, 0.6667, 0.3659], ["Ga", 0.8333, 0.1667, 0.3659], ["N", 0.1667, 0.6667, 0.3527], ["N", 0.3333, 1.0, 0.3527], ["N", 0.1667, 0.1667, 0.3527], ["N", 0.3333, 0.5, 0.3527], ["N", 0.5, 0.8333, 0.3527], ["N", 0.5, 0.3333, 0.3527], ["N", 0.6667, 0.6667, 0.3527], ["N", 0.8333, 1.0, 0.3527], ["N", 0.6667, 0.1667, 0.3527], ["N", 0.8333, 0.5, 0.3527], ["N", 0.0, 0.8333, 0.3527], ["N", 1.0, 0.3333, 0.3527], ["H", 0.3333, 1.0, 0.3316], ["H", 0.1667, 0.1667, 0.3316], ["H", 0.3333, 0.5, 0.3316], ["H", 0.5, 0.8333, 0.3316], ["H", 0.6667, 0.6667, 0.3316], ["H", 0.6667, 0.1667, 0.3316], ["H", 0.8333, 0.5, 0.3316], ["H", 0.0, 0.8333, 0.3316], ["H", 1.0, 0.3333, 0.3316], ["Ga", 0.0029, 0.5042, 0.0019], ["Ga", 0.1687, 0.8387, 0.0005], ["Ga", 0.0053, 0.0069, 0.0011], ["Ga", 0.1726, 0.3345, 0.9997], ["Ga", 0.3314, 0.6716, 0.0001], ["Ga", 0.3439, 0.171, 0.999], ["Ga", 0.5012, 0.5055, 0.9991], ["Ga", 0.6703, 0.831, 0.0002], ["Ga", 0.5056, 0.9998, 0.9993], ["Ga", 0.6742, 0.3391, 0.0003], ["Ga", 0.8356, 0.6692, 0.0009], ["Ga", 0.8328, 0.1651, 0.0003], ["N", 0.1676, 0.6724, 0.0142], ["N", 0.34, 0.0022, 0.0129], ["N", 0.1763, 0.1711, 0.0135], ["N", 0.3347, 0.5049, 0.0125], ["N", 0.503, 0.832, 0.0133], ["N", 0.5064, 0.3413, 0.0127], ["N", 0.6674, 0.6655, 0.0138], ["N", 0.8357, 0.0003, 0.0138], ["N", 0.6686, 0.1687, 0.013], ["N", 0.8375, 0.5041, 0.0145], ["N", 0.0014, 0.8378, 0.0133], ["N", 0.0028, 0.3336, 0.0123], ["Ga", 0.1671, 0.6679, 0.0542], ["Ga", 0.3347, 0.0006, 0.0534], ["Ga", 0.1686, 0.1675, 0.0537], ["Ga", 0.3338, 0.5009, 0.0534], ["Ga", 0.5004, 0.8331, 0.0535], ["Ga", 0.5008, 0.3347, 0.0533], ["Ga", 0.6663, 0.6662, 0.0538], ["Ga", 0.8334, 0.9996, 0.0539], ["Ga", 0.6665, 0.1667, 0.0535], ["Ga", 0.8335, 0.5005, 0.0543], ["Ga", 0.0001, 0.8338, 0.0538], ["Ga", 0.0004, 0.333, 0.0534], ["N", 0.0, 0.5, 0.067], ["N", 0.1667, 0.8333, 0.067], ["N", 0.0, 0.0, 0.067], ["N", 0.1667, 0.3333, 0.067], ["N", 0.3333, 0.6667, 0.067], ["N", 0.3333, 0.1667, 0.067], ["N", 0.5, 0.5, 0.067], ["N", 0.6667, 0.8333, 0.067], ["N", 0.5, 0.0, 0.067], ["N", 0.6667, 0.3333, 0.067], ["N", 0.8333, 0.6667, 0.067], ["N", 0.8333, 0.1667, 0.067], ["Ga", 0.0, 0.5, 0.1076], ["Ga", 0.1667, 0.8333, 0.1076], ["Ga", 0.0, 0.0, 0.1076], ["Ga", 0.1667, 0.3333, 0.1076], ["Ga", 0.3333, 0.6667, 0.1076], ["Ga", 0.3333, 0.1667, 0.1076], ["Ga", 0.5, 0.5, 0.1076], ["Ga", 0.6667, 0.8333, 0.1076], ["Ga", 0.5, 0.0, 0.1076], ["Ga", 0.6667, 0.3333, 0.1076], ["Ga", 0.8333, 0.6667, 0.1076], ["Ga", 0.8333, 0.1667, 0.1076], ["N", 0.1667, 0.6667, 0.1208], ["N", 0.3333, 1.0, 0.1208], ["N", 0.1667, 0.1667, 0.1208], ["N", 0.3333, 0.5, 0.1208], ["N", 0.5, 0.8333, 0.1208], ["N", 0.5, 0.3333, 0.1208], ["N", 0.6667, 0.6667, 0.1208], ["N", 0.8333, 1.0, 0.1208], ["N", 0.6667, 0.1667, 0.1208], ["N", 0.8333, 0.5, 0.1208], ["N", 0.0, 0.8333, 0.1208], ["N", 1.0, 0.3333, 0.1208], ["Ga", 0.1667, 0.6667, 0.1614], ["Ga", 0.3333, 1.0, 0.1614], ["Ga", 0.1667, 0.1667, 0.1614], ["Ga", 0.3333, 0.5, 0.1614], ["Ga", 0.5, 0.8333, 0.1614], ["Ga", 0.5, 0.3333, 0.1614], ["Ga", 0.6667, 0.6667, 0.1614], ["Ga", 0.8333, 1.0, 0.1614], ["Ga", 0.6667, 0.1667, 0.1614], ["Ga", 0.8333, 0.5, 0.1614], ["Ga", 0.0, 0.8333, 0.1614], ["Ga", 1.0, 0.3333, 0.1614], ["N", 0.0, 0.5, 0.1746], ["N", 0.1667, 0.8333, 0.1746], ["N", 0.0, 0.0, 0.1746], ["N", 0.1667, 0.3333, 0.1746], ["N", 0.3333, 0.6667, 0.1746], ["N", 0.3333, 0.1667, 0.1746], ["N", 0.5, 0.5, 0.1746], ["N", 0.6667, 0.8333, 0.1746], ["N", 0.5, 0.0, 0.1746], ["N", 0.6667, 0.3333, 0.1746], ["N", 0.8333, 0.6667, 0.1746], ["N", 0.8333, 0.1667, 0.1746], ["Ga", 0.0, 0.5, 0.2152], ["Ga", 0.1667, 0.8333, 0.2152], ["Ga", 0.0, 0.0, 0.2152], ["Ga", 0.1667, 0.3333, 0.2152], ["Ga", 0.3333, 0.6667, 0.2152], ["Ga", 0.3333, 0.1667, 0.2152], ["Ga", 0.5, 0.5, 0.2152], ["Ga", 0.6667, 0.8333, 0.2152], ["Ga", 0.5, 0.0, 0.2152], ["Ga", 0.6667, 0.3333, 0.2152], ["Ga", 0.8333, 0.6667, 0.2152], ["Ga", 0.8333, 0.1667, 0.2152], ["N", 0.1667, 0.6667, 0.2284], ["N", 0.3333, 1.0, 0.2284], ["N", 0.1667, 0.1667, 0.2284], ["N", 0.3333, 0.5, 0.2284], ["N", 0.5, 0.8333, 0.2284], ["N", 0.5, 0.3333, 0.2284], ["N", 0.6667, 0.6667, 0.2284], ["N", 0.8333, 1.0, 0.2284], ["N", 0.6667, 0.1667, 0.2284], ["N", 0.8333, 0.5, 0.2284], ["N", 0.0, 0.8333, 0.2284], ["N", 1.0, 0.3333, 0.2284], ["H", 0.3333, 1.0, 0.2495], ["H", 0.1667, 0.1667, 0.2495], ["H", 0.3333, 0.5, 0.2495], ["H", 0.5, 0.8333, 0.2495], ["H", 0.6667, 0.6667, 0.2495], ["H", 0.6667, 0.1667, 0.2495], ["H", 0.8333, 0.5, 0.2495], ["H", 0.0, 0.8333, 0.2495], ["H", 1.0, 0.3333, 0.2495], ["O", 0.0396, 0.0541, 0.9634], ["Nb", 0.3639, 0.6419, 0.8314], ["Nb", 0.6489, 0.1359, 0.6448], ["O", 0.3269, 0.2824, 0.8133], ["Al", 0.8406, 0.5246, 0.944], ["O", 0.4958, 0.526, 0.9592], ["O", 0.9137, 0.8499, 0.7278], ["O", 0.8102, 0.9065, 0.821], ["O", 0.7804, 0.8422, 0.6665], ["O", 0.0464, 0.5449, 0.6179], ["O", 0.3395, 0.3397, 0.8655], ["O", 0.9762, 0.5707, 0.9162], ["O", 0.8244, 0.1272, 0.9627], ["Al", 0.2948, 0.907, 0.8891], ["Al", 0.1754, 0.3488, 0.7269], ["O", 0.2271, 0.4458, 0.8319], ["Al", 0.8205, 0.8329, 0.6325], ["O", 0.6736, 0.7294, 0.9095], ["Nb", 0.1264, 0.5679, 0.932], ["Nb", 0.7204, 0.4596, 0.7049], ["O", 0.9736, 0.1757, 0.8543], ["Nb", 0.9949, 0.1866, 0.937], ["O", 0.6831, 0.5028, 0.9254], ["O", 0.1844, 0.3384, 0.9612], ["O", 0.7594, 0.0191, 0.7074], ["O", 0.6976, 0.0979, 0.8357], ["O", 0.163, 0.8762, 0.963], ["Al", 0.688, 0.9643, 0.9442], ["O", 0.5504, 0.2817, 0.8457], ["O", 0.1191, 0.561, 0.6717], ["Al", 0.4706, 0.3828, 0.838], ["Al", 0.5717, 0.7904, 0.8901], ["Al", 0.2733, 0.2014, 0.8916], ["O", 0.384, 0.3342, 0.9182], ["O", 0.5248, 0.5179, 0.6203], ["O", 0.4333, 0.7005, 0.867], ["O", 0.475, 0.029, 0.6175], ["O", 0.3693, 0.1656, 0.765], ["O", 0.3016, 0.8426, 0.6623], ["Al", 0.887, 0.1605, 0.6886], ["Nb", 0.7626, 0.7581, 0.7461], ["Al", 0.3145, 0.9919, 0.6389], ["O", 0.5399, 0.2964, 0.7055], ["O", 0.5436, 0.866, 0.9197], ["O", 0.1727, 0.0974, 0.8616], ["Al", 0.2302, 0.8594, 0.815], ["Nb", 0.1563, 0.2501, 0.8413], ["Al", 0.6375, 0.9662, 0.736], ["O", 0.2047, 0.0332, 0.6664], ["O", 0.385, 0.1831, 0.962], ["O", 0.5285, 0.9702, 0.9623], ["O", 0.1867, 0.8261, 0.6193], ["O", 0.3423, 0.6551, 0.6186], ["O", 0.6826, 0.8165, 0.9621], ["O", 0.3978, 0.0133, 0.819], ["O", 0.067, 0.0078, 0.77], ["Nb", 0.624, 0.8177, 0.6865], ["Nb", 0.5369, 0.3096, 0.9356], ["O", 0.6666, 0.3497, 0.6215], ["O", 0.7017, 0.8856, 0.7572], ["Al", 0.0569, 0.4753, 0.7047], ["O", 0.1589, 0.2868, 0.6178], ["O", 0.5157, 0.7289, 0.8079], ["O", 0.8179, 0.6564, 0.963], ["O", 0.9663, 0.8611, 0.9216], ["Nb", 0.1924, 0.6662, 0.641], ["O", 0.0091, 0.3502, 0.9257], ["Al", 0.4977, 0.6582, 0.6312], ["Nb", 0.2124, 0.1823, 0.78], ["Nb", 0.3465, 0.1887, 0.6911], ["Al", 0.9553, 0.9189, 0.7996], ["O", 0.8036, 0.7449, 0.7864], ["O", 0.7222, 0.9163, 0.8736], ["O", 0.7054, 0.524, 0.6701], ["O", 0.266, 0.0386, 0.9071], ["O", 0.5863, 0.9644, 0.6627], ["O", 0.5803, 0.5585, 0.8302], ["Nb", 0.3789, 0.011, 0.7534], ["Nb", 0.147, 0.1561, 0.6438], ["O", 0.1915, 0.8508, 0.8601], ["O", 0.1842, 0.3104, 0.7621], ["O", 0.7897, 0.2293, 0.671], ["O", 0.8405, 0.0185, 0.9202], ["O", 0.8098, 0.6706, 0.6202], ["O", 0.767, 0.1371, 0.6173], ["Al", 0.0769, 0.9125, 0.8544], ["O", 0.7144, 0.5587, 0.7341], ["O", 0.208, 0.5182, 0.723], ["O", 0.2551, 0.715, 0.8214], ["O", 0.9977, 0.5291, 0.9642], ["O", 0.2958, 0.6864, 0.9626], ["O", 0.9757, 0.9778, 0.6197], ["O", 0.619, 0.7137, 0.7157], ["O", 0.2522, 0.2439, 0.7148], ["Al", 0.4303, 0.9501, 0.687], ["O", 0.4806, 0.6747, 0.6658], ["O", 0.0052, 0.1403, 0.6662], ["O", 0.2711, 0.5313, 0.9195], ["O", 0.2576, 0.8713, 0.776], ["O", 0.5639, 0.2074, 0.9129], ["O", 0.2749, 0.1086, 0.6176], ["Al", 0.4019, 0.8322, 0.9409], ["O", 0.2628, 0.7858, 0.9168], ["Nb", 0.5385, 0.1073, 0.8441], ["Al", 0.8049, 0.0271, 0.8452], ["Al", 0.6739, 0.7229, 0.8134], ["O", 0.4973, 0.8762, 0.7111], ["O", 0.1216, 0.1593, 0.9146], ["Al", 0.6739, 0.5035, 0.6345], ["O", 0.9198, 0.8519, 0.8691], ["O", 0.8921, 0.4681, 0.7091], ["O", 0.4647, 0.1088, 0.6655], ["O", 0.3442, 0.0076, 0.7138], ["O", 0.5622, 0.0498, 0.7549], ["O", 0.0759, 0.8807, 0.8178], ["O", 0.7043, 0.361, 0.9626], ["Al", 0.3327, 0.4364, 0.9385], ["Al", 0.8375, 0.8759, 0.8964], ["O", 0.3242, 0.2923, 0.6627], ["Nb", 0.1267, 0.98, 0.9376], ["Al", 0.673, 0.6544, 0.9425], ["O", 0.0692, 0.1242, 0.8109], ["O", 0.6556, 0.8037, 0.6172], ["O", 0.0092, 0.2922, 0.7096], ["O", 0.4645, 0.9993, 0.8755]]}, "definitions": "The barrier for holes is the channel's valence edge less the insulator's, and that for electrons is the insulator's conduction edge less the channel's. By our own rule, the glass's valence edge passes over one filled level for every 20 anions, which in oxides usually puts it 0.2 to 0.7 eV under the highest, and with nitrogen can put it further. Its conduction edge passes over up to as many empty levels that are spread over fewer than ten atoms.", "run_times": ["r²SCAN and HSE06 on the channel's crystal (4 atoms): 11 s on 16 vCPUs (Intel Xeon).", "melt, quench and vibrations of the glass with PET-MAD, 6 runs (110 atoms): 2,192 to 2,591 s each on 4 vCPUs (AMD EPYC).", "r²SCAN relaxation of the glass in the DFT code, 6 runs (110 atoms): 240 to 604 s each on 16 vCPUs (AMD EPYC, Intel Xeon).", "levels of the glass in the DFT code, once with HSE06 and twice with dielectric-dependent PBE0, 6 runs (110 atoms): 267 to 481 s each on 16 vCPUs (AMD EPYC, Intel Xeon).", "melt and quench of the insulator on the channel with PET-MAD, 10 runs (293 atoms): 751 to 2,015 s each on 16 vCPUs (AMD EPYC, Intel Xeon).", "r²SCAN relaxation of the stack in the DFT code, 10 runs (383 atoms): 513 to 1,626 s each on 16 vCPUs (Intel Xeon)."]}